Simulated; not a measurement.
{"formula": "Sn2Te5", "space_group": "C2/m", "property": "one free layer's structure and bands, and the energy to peel it off the crystal", "method": {"name": "r²SCAN+rVV10, with HSE06 for the gap that is marked so", "program": "dft", "known_error": "In our tests its exfoliation energies lay within the wide scatter of measurements for three crystals and 35% under the one measurement for a fourth, the gaps of 11 monolayers were on average a fifth narrower than tunnelling spectra give on a substrate (which itself narrows them), and the ionisation energies of three dichalcogenides were within 0.15 eV of the usual values on a substrate, so that with the narrow gaps their affinities came out 0.4 to 0.6 eV too large, while wide-gap BN's ionisation energy was 1.5 eV too small. Those tests were all without HSE06."}, "notes": ["X lies along the layer's a, and Y along its b.", "The layer's other figures leave out spin–orbit coupling.", "The layer was relaxed with about 14 Å of vacuum between its images, keeping its symmetry, and wasn't tested for distortions or unstable vibrations. Its cell is converged to about 0.3% by its stress, with any steps made between relaxations in fixed cells.", "The space group and the ground state are the bulk crystal's, as are the sizes of the errors in the later notes, though their warnings about the method hold for the layer too."], "caution": "Some of these results are doubtful; see the notes after them.", "values": {"exfoliation_energy_meV_per_Å2": 24.3, "exfoliation_energy_meV_per_atom": 144, "layer_band_gap_eV": 1.13, "layer_gap_is_direct": true, "layer_valence_top_at": "Y", "layer_conduction_bottom_at": "Y", "layer_band_gap_hse06_eV": 1.53, "layer_band_gap_with_spin_orbit_eV": 1.06, "layer_ionisation_energy_eV": 4.8, "layer_electron_affinity_eV": 3.67, "layer_magnetic_order": "none", "layer_thickness_between_outermost_nuclei_Å": 3.07, "layer_strain_when_freed_percent": {"least": 0.3, "greatest": 1.3}, "layer_spacing_in_the_crystal_Å": 5.91, "shortest_contact_between_layers_Å": 3.4}, "structure": {"free_layer": {"layer_group_in_its_standard_setting": "p2/m11", "cell": {"a": 4.3, "b": 9.798, "gamma": 90.0}, "columns": ["element", "x", "y", "height_Å"], "atoms": [["Sn", 0.0, 0.2453, -1.534], ["Sn", 0.0, 0.7547, 1.534], ["Te", 0.5, 0.033, -1.331], ["Te", 0.0, 0.6835, -1.199], ["Te", 0.5, 0.5, 0.0], ["Te", 0.0, 0.3165, 1.199], ["Te", 0.5, 0.967, 1.331]], "relaxed_in": "r²SCAN+rVV10"}, "bulk_crystal": {"cell": {"a": 14.419, "b": 4.288, "c": 9.673, "beta": 124.97}, "sites": [["Sn", "4i", 0.3779, 0, 0.6386], ["Te", "2a", 0, 0, 0], ["Te", "4i", 0.1191, 0, 0.5709], ["Te", "4i", 0.3899, 0, 0.0872]], "relaxed_in": "r²SCAN+rVV10", "starting_structure": "a calculated one from the Alexandria database"}}, "ground_state": {"method": "r²SCAN+rVV10", "program": "dft", "energy_above_hull_meV_per_atom": 74, "magnetic_order": "none"}, "notes_on_the_results": {"notes": ["Where the edges lie is less sure than the gap, since other valleys may come close.", "In HSE06, by the DFT code, at the same positions and without spin–orbit coupling, the layer's gap is 1.53 eV, direct or nearly so. The crystal's gap in HSE06 is 0.39 eV.", "In the DFT code's r²SCAN+rVV10, the layer's gap is 1.06 eV with spin–orbit coupling and 1.13 eV without.", "The shortest contact between the crystal's layers is Sn–Te, which may be partly a chemical bond, unlike those in the van der Waals crystals of our tests.", "The remaining notes are on the crystal's structure and ground state.", "In r²SCAN+rVV10, a gap as narrow as this crystal's is often half the real one, or less."]}, "run_times": {"this_property": ["r²SCAN+rVV10 single point, 13 runs (7 atoms): from 8 s (8 k-points, cell with vacuum) to 14 s (28 k-points, cell with vacuum) on 4 vCPUs (AMD EPYC), summing to 2.6 min.", "r²SCAN+rVV10 single point (7 atoms, 196 k-points): 11 s on 16 vCPUs (AMD EPYC).", "r²SCAN+rVV10 relaxation in a fixed cell, 4 runs (7 atoms, 28 k-points, cell with vacuum): from 9 s (7 steps) to 12 s (5 steps) on 16 vCPUs (AMD EPYC), summing to 43 s.", "r²SCAN+rVV10 single point with band energies, 7 runs (7 atoms, cell with vacuum): from 10 s (16 k-points, bands at 50 k-points) to 16 s (18 k-points, bands at 55 k-points) on 16 vCPUs (AMD EPYC), summing to 86 s.", "r²SCAN+rVV10 single point with band energies, 5 runs (7 atoms, cell with vacuum): from 12 s (16 k-points, bands at 3 k-points) to 21 s (16 k-points, bands at 25 k-points) on 4 vCPUs (AMD EPYC), summing to 88 s.", "HSE06 single point with band energies (7 atoms, 18 k-points, bands at 5 k-points, cell with vacuum): 25 s on 32 vCPUs (AMD EPYC).", "HSE06 single point with band energies, 2 runs (7 atoms, 81 k-points): 31 s (bands at 9 k-points) and 32 s (bands at 5 k-points) on 16 vCPUs (AMD EPYC).", "r²SCAN+rVV10+SOC single point with band energies (7 atoms, 8 k-points, bands at 14 k-points, cell with vacuum): 27 s on 16 vCPUs (AMD EPYC).", "Together these used 91 vCPU-minutes."]}}